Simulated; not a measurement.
{"title": "Selective deposition: H₂ [hydrogen] on what Ru(dmbd)(CO)₃ [tricarbonyl(2,3-dimethylbutadiene)ruthenium] leaves on methylated amorphous SiO₂ (a model of SiOCH), with 2.8 Si–CH₃ and 1.4 OH per nm²", "notation": "A star marks what is bound to the surface. ·H marks a molecule or ligand that has taken up a hydrogen. dmbd is 2,3-dimethylbutadiene and CO is carbonyl. ·H₂ marks one that has taken up two. Where an atom is called the face's, it may be the fragment's.", "series": [{"series": "Selective deposition: H₂ [hydrogen] on what Ru(dmbd)(CO)₃ [tricarbonyl(2,3-dimethylbutadiene)ruthenium] leaves on each surface", "what_changes": "the surface"}, {"series": "Selective deposition: H₂ [hydrogen] on what each precursor leaves on methylated amorphous SiO₂ (a model of SiOCH), with 2.8 Si–CH₃ and 1.4 OH per nm²", "what_changes": "the precursor"}, {"series": "Selective deposition: each co-reactant on what Ru(dmbd)(CO)₃ [tricarbonyl(2,3-dimethylbutadiene)ruthenium] leaves on methylated amorphous SiO₂ (a model of SiOCH), with 2.8 Si–CH₃ and 1.4 OH per nm²", "what_changes": "the co-reactant"}], "method": {"slab": "The slab was cut from a glass that the learned potential PET-MAD-S 1.6 quenched from the melt, and that r²SCAN+rVV10 relaxed to zero stress. Its lower part is held, and the cut bonds there are capped with H or OH. That potential chose which silanols to condense, and CH₃ then took the place of four of the six OH that were left. One OH lies in the open, and the other is sheltered, on a Si that also bears a CH₃. r²SCAN+rVV10 relaxed that, and found none of a learned potential's annealed forms lower. It carries the product of the fastest first reaction that was found, O–H* + Ru(dmbd)(CO)₃ → O–Ru(CO)₃(dmbd·H)*. For this record DFT relaxed all but the 34 held atoms of the slab's 132 (RuSi₂₉C₁₃H₃₀O₅₉), in a periodic cell of 12.05 by 12.04 Å at 91° (1.45 nm²) that is 30 Å high.", "dft": "Plane-wave PAW DFT, with a cutoff of 540 eV (around which the plane waves fade out), the Γ point alone, Gaussian smearing of 0.01 eV and a dipole correction. Each gas is one molecule in a box, at the same cutoff. Structures were converged on r²SCAN+rVV10's own forces, to 0.03 eV/Å unless a doubt says otherwise, by our optimiser, in which a learned potential only chooses the next point. Each energy is then a single point with a search for lower electronic states, magnetic ones included. The values in HSE06-D3(BJ), optB88-vdW, rev-vdW-DF2 and ωB97M-V are such single points on r²SCAN+rVV10's structures, and not those methods' own minima or saddles.", "search_for_poses": "The bound state is the lowest unreacted one that the searches for reactions met, so only places near the reacting sites were tried.", "search_for_reactions": "The sorts of reaction were chosen by rule, from the molecule's groups and the face's sites. Each was searched with the potential PET-MAD (PET-MAD-S 1.6, learned from r²SCAN without spin), with D3(BJ) added, from many docked starts at a few sites of each kind, by climbing from half-made bonds and by driving them. A second search with a learned potential proposed further paths. DFT followed the likeliest paths of the likeliest sorts, going by their tops and by how firmly their products are held. A product is its own path's, and a lower one may lie at another site. A saddle has a negative curvature in DFT, and was followed down on both sides. No barrier was searched for between the gas, the bound state and a path's own start. A lower path, or another reaction altogether, may exist.", "warnings": "The optimiser's points go through the program's interface for dynamics, which can warn of a trajectory's energy whenever the search jumps to an unrelated structure. A real change of electronic state at a given structure shows against its single point, and is then listed as a doubt.", "states": "All of these are r²SCAN+rVV10's, unless a key names another method. An atom's number is its place in the cell, and a bonded neighbour is any atom within about 1.3 times the sum of the covalent radii, which at a saddle can be a mere contact. Energies count from the surface before the step, with any arriving gas far away. An imaginary wavenumber is from DFT's curvature along a direction that the optimiser's model gave, so its size is a lower limit. A slab's gap and edges are those of the whole thin slab at its k-points, surface states and underside included, so they aren't the material's own. Where a molecule has no bound empty level, its LUMO is a state of its box. The dipole is the whole cell's, and is positive where its positive end is on top. Lists of vibrations hold the other atoms still, and so can give a smaller imaginary one. Positions are those of the molecule and the atoms that hold it, with the vacuum along +z."}, "known_errors": ["This method's transition states missed our check against measurements: r²SCAN+rVV10 put 18 of 19, mostly of small molecules on silicon and metals, lower against the gas than experiments do, and was off by 0.38 eV on average (76% of their mean size, or 3.7 decades in a rate at 250 °C), and rev-vdW-DF2 by 0.30 eV (59%). A second check judged r²SCAN+rVV10's mean errors by pass marks that we fixed beforehand. Its measurements are mostly of small molecules, and its desorptions mostly of weakly bound ones, near 200 K. The 55 free-energy barriers to desorption from metals were 22% off, mostly too high, which passes, but is no better than guessing one value for all (rev-vdW-DF2 was 30% off, mostly too low, and misses). Without Au and Ag r²SCAN+rVV10's error is 32%, which would miss. The 31 on bare oxides and graphite were 18% off, which passes (rev-vdW-DF2 was 29% off, and misses). The 20 prefactors of desorption were 1.5 decades off, mostly too high, which only just passes, but is no better than guessing one value for all. The 16 free-energy barriers to a first reaction on metals were 26% off, mostly too low, which misses (rev-vdW-DF2 was 26% off, mostly too low, and misses). The 14 free-energy barriers to a layer's decomposition on metals were 51% off, mostly too high, which misses, and is no better than guessing one value for all (rev-vdW-DF2 was 50% off, and misses). The worst was four times too high, in a perfect layer that left its fragments no free site, and 3 more layers gave no value. The 10 chances that a precursor reacts at a collision were 4.2 decades off, too high in 8, which misses, and is no better than guessing one value for all (rev-vdW-DF2 was 4.0 decades off, too high in 8, and misses). About half of those references are our estimates from the dose that saturates a face, whereas the calculation is for its best site. The 12 chances that H₂ or CH₄ reacts at a collision with a metal were 1.6 decades off, too high in 12, which passes (rev-vdW-DF2 was 1.0 decades off, too high in 10, and passes). The 43 full layers' densities were 27% off, which misses. On metals the outcome was right for 42 of 43 molecules that react on heating, and 18 of 27 that leave whole, which misses. Another 5 of its slowest cases hadn't ended. No rate was checked for a precursor of Mo, Ru or Hf, on a native oxide, or for any precursor on a layer.", "In r²SCAN+rVV10, 39 bound states moved by 0.02 eV on average (1% of the binding), and by 0.2 eV at most. The tops of 34 fastest reactions moved by 0.11 eV (11% of the barrier): four were lower by 0.1 to 0.5 eV, and three were higher, the worst by 0.8 and 1.2 eV. Once a slower reaction's top fell by 0.5 eV, which made it the fastest. Both searches share their potentials and their rules for sites, so they can miss the same path.", "Outside the rates, energies are electronic ones, extrapolated to no smearing, with no zero-point, thermal or entropy terms and no spin–orbit coupling. They hold for this slab and coverage, and the slab's size wasn't varied for this case.", "The face is one ideal slab, without steps, defects or impurities other than any that its description names, and it carries one such molecule in each cell.", "These are calculated steps on ideal slabs, and no forecast of whether or where a film grows, even where the methods agree. A rule that we built on such steps called 22 of 50 published cases of selective deposition rightly (44%), where always saying “no selectivity” gets 25.", "The SiOCH slab may not be in its lowest form. "], "doubts": ["This is one patch of 1.5 nm² of one glass, whose sites differ from each other and from other patches'. It has strained small rings, and hollows about 5 Å deep. Its methyls are all on top, where a real low-k film also has them inside, and often pores."], "binding": {"value": {"quantity": "adsorption energy, which is negative where it binds. With its sign turned it's the barrier to desorption, if none lies in the way of adsorption", "eV": {"r²SCAN+rVV10": -0.07, "HSE06-D3(BJ)": -0.08, "optB88-vdW": -0.1, "rev-vdW-DF2": -0.08, "ωB97M-V": -0.08}, "agreement": "The slab's 5 methods with dispersion agree on the sign, and span 0.03 eV, about a value near zero."}, "held_by": "no bond or hydrogen bond, going by distances", "shortest_distances_Å": {"its H to the face's O": 2.68}, "states": {"the surface alone": {"bonded_neighbours_Å": {"O70": "Si79 1.62, Si72 1.64", "Si79": "O70 1.62, O80 1.66, O68 1.66, C90 1.84"}, "bader_charges_e": {"O70": -1.68, "Si79": 3.24}, "gap_eV": {"r²SCAN+rVV10": 3.87, "HSE06-D3(BJ)": 4.82}, "band_edges_from_the_vacuum_eV": {"r²SCAN+rVV10": {"highest_filled": -6.04, "lowest_empty": -2.17}, "HSE06-D3(BJ)": {"highest_filled": -6.5, "lowest_empty": -1.67}}, "dipole_e_Å": 0.23}, "the free molecule": {"bonded_neighbours_Å": {"H133": "H134 0.74"}, "bader_charges_e": {"H133": 0.0}, "homo_lumo_gap_eV": {"r²SCAN+rVV10": 10.91, "HSE06-D3(BJ)": 11.49}}, "the bound molecule": {"bonded_neighbours_Å": {"O70": "Si79 1.62, Si72 1.64", "Si79": "O70 1.62, O80 1.66, O68 1.66, C90 1.84", "H133": "H134 0.74"}, "bader_charges_e": {"O70": -1.68, "Si79": 3.24, "H133": 0.03, "sum over the atoms from the gas": 0.0}, "gap_eV": {"r²SCAN+rVV10": 3.89, "HSE06-D3(BJ)": 4.85}, "dipole_e_Å": 0.24}}, "vibrations": {"method": "r²SCAN+rVV10, harmonic, with imaginary wavenumbers written as negative", "moving_atoms": "H2", "zero_point_energy_less_the_reactants_eV": 0.05, "wavenumbers_per_cm": [4387, 246, 237, 177, 102, 77]}, "positions_Å": "O68 11.68 6.14 13.32; O70 9.72 6.79 14.97; Si72 8.50 5.77 14.58; Si79 11.31 6.46 14.91; O80 12.12 7.83 15.38; C90 11.89 5.09 16.00; H133 9.56 8.39 17.11; H134 9.47 8.53 17.83"}, "reactions": [{"sort": "transfer of its hydrogen to the fragment's dmbd·H", "equation": "Ru(CO)₃(dmbd·H)* + H₂ → RuH(CO)₃* + dmbd·H₂", "reacting_bonds": {"where_the_path's_search_began": "with its hydrogen going to a CH₂ bonded to one C and one Ru", "bonds_to_form": ["H134–C116", "Ru110–H133"], "bonds_to_break": ["H133–H134"], "bonds_free_to_break_or_stay": ["Ru110–C116"]}, "outcome": "One saddle was found on the path. The product has a lower form, which DFT relaxed from another start, and the way to it wasn't calculated.", "doubts": ["Some of these results are doubtful; see the notes after them."], "values": [{"quantity": "barrier, from the bound molecule to the highest saddle", "eV": {"r²SCAN+rVV10": 1.05, "HSE06-D3(BJ)": 0.91, "optB88-vdW": 1.09, "rev-vdW-DF2": 1.06, "ωB97M-V": 1.07}, "agreement": "The slab's 5 methods with dispersion span 0.18 eV, or 17% of r²SCAN+rVV10's value."}, {"quantity": "energy of the highest saddle, from the reactants apart", "eV": {"r²SCAN+rVV10": 0.98, "HSE06-D3(BJ)": 0.82, "optB88-vdW": 0.98, "rev-vdW-DF2": 0.98, "ωB97M-V": 0.99}, "agreement": "The slab's 5 methods with dispersion agree on the sign, and span 0.17 eV, or 17% of r²SCAN+rVV10's value."}, {"quantity": "reaction energy with all the products on the surface, from the reactants apart", "eV": {"r²SCAN+rVV10": 0.09, "HSE06-D3(BJ)": -0.09, "optB88-vdW": 0.08, "rev-vdW-DF2": 0.14, "ωB97M-V": -0.01}, "agreement": "The slab's 5 methods with dispersion disagree on the sign, and span 0.23 eV, about a value near zero."}, {"quantity": "reaction energy with the by-product in the gas, from the reactants apart", "eV": {"r²SCAN+rVV10": 0.89, "HSE06-D3(BJ)": 0.66, "optB88-vdW": 1.04, "rev-vdW-DF2": 0.85, "ωB97M-V": 0.86}, "agreement": "The slab's 5 methods with dispersion agree on the sign, and span 0.38 eV, or 43% of r²SCAN+rVV10's value."}, {"quantity": "the same, with the product in its settled form", "eV": {"r²SCAN+rVV10": 0.75, "HSE06-D3(BJ)": 0.51, "optB88-vdW": 0.87, "rev-vdW-DF2": 0.75, "ωB97M-V": 0.71}, "agreement": "The slab's 5 methods with dispersion agree on the sign, and span 0.36 eV, or 48% of r²SCAN+rVV10's value."}, {"quantity": "desorption energy of the by-product, which includes the surface's relaxation afterwards, with no barrier searched for", "eV": {"r²SCAN+rVV10": 0.79, "HSE06-D3(BJ)": 0.74, "optB88-vdW": 0.96, "rev-vdW-DF2": 0.71, "ωB97M-V": 0.87}, "agreement": "The slab's 5 methods with dispersion agree on the sign, and span 0.25 eV, or 32% of r²SCAN+rVV10's value."}], "notes": ["HSE06-D3(BJ)'s values are less sure, since the program warned of the path's end (dispersion reference change)."], "states": [{"state": "the path's start", "is": "a minimum", "energy_eV": 0.61, "lengths_Å": {"H134–C116": 2.39, "Ru110–H133": 1.88, "H133–H134": 0.8, "Ru110–C116": 2.23}, "other_bonds_since_the_reactants": "Ru110–H134 formed, and Ru110–C112 and Ru110–C114 parted"}, {"state": "the saddle", "is": "a saddle", "energy_eV": 0.98, "lengths_Å": {"H134–C116": 1.55, "Ru110–H133": 1.7, "H133–H134": 1.06, "Ru110–C116": 2.36}, "angles_deg": {"H133–H134–C116": 165, "Ru110–C116–H134": 46, "H134–H133–Ru110": 71, "C116–Ru110–H133": 77}, "imaginary_wavenumber_per_cm": 946, "bonded_neighbours_Å": {"Ru110": "H134 1.69, H133 1.70, C129 1.88, C131 1.93, C127 1.96, C116 2.36, O106 2.05", "C116": "H126 1.09, H125 1.09, C114 1.49, Ru110 2.36", "H133": "Ru110 1.70", "H134": "Ru110 1.69"}, "bader_charges_e": {"Ru110": 1.09, "C116": -0.21, "H133": -0.13, "H134": 0.14}, "gap_eV": {"r²SCAN+rVV10": 2.8, "HSE06-D3(BJ)": 3.69}, "dipole_e_Å": 0.17, "other_bonds_since_the_reactants": "Ru110–C112 and Ru110–C114 parted"}, {"state": "the path's end", "is": "a minimum", "energy_eV": 0.09, "lengths_Å": {"H134–C116": 1.13, "Ru110–H133": 1.62, "H133–H134": 2.5, "Ru110–C116": 2.81}, "bonded_neighbours_Å": {"Ru110": "H133 1.62, H134 2.00, C131 1.83, C129 1.88, C127 2.04, O106 2.03", "C116": "H126 1.09, H125 1.10, H134 1.13, C114 1.49", "H133": "Ru110 1.62", "H134": "C116 1.13, Ru110 2.00"}, "bader_charges_e": {"Ru110": 1.06, "C116": -0.01, "H133": -0.16, "H134": -0.09}, "gap_eV": {"r²SCAN+rVV10": 2.45, "HSE06-D3(BJ)": 3.4}, "dipole_e_Å": 0.18, "other_bonds_since_the_reactants": "Ru110–H134 formed, and Ru110–C112 and Ru110–C114 parted"}, {"state": "the surface after the step", "is": "a minimum", "lengths_Å": {"Ru110–H133": 1.61}, "bonded_neighbours_Å": {"Ru110": "H133 1.61, C131 1.82, C129 1.87, C127 2.05, O106 1.97", "H133": "Ru110 1.61"}, "bader_charges_e": {"Ru110": 1.06, "H133": -0.16}, "gap_eV": {"r²SCAN+rVV10": 2.87, "HSE06-D3(BJ)": 4.01}, "band_edges_from_the_vacuum_eV": {"r²SCAN+rVV10": {"highest_filled": -6.69, "lowest_empty": -3.82}, "HSE06-D3(BJ)": {"highest_filled": -7.32, "lowest_empty": -3.31}}, "dipole_e_Å": 0.07}, {"state": "the leaving gas", "is": "a molecule of C₆H₁₂", "lengths_Å": {"H134–C116": 1.09}, "bonded_neighbours_Å": {"C116": "H125 1.09, H134 1.09, H126 1.10, C114 1.50", "H134": "C116 1.09"}, "bader_charges_e": {"C116": 0.04, "H134": -0.01}, "homo_lumo_gap_eV": {"r²SCAN+rVV10": 5.23, "HSE06-D3(BJ)": 5.47}}, {"state": "the settled product", "bonded_neighbours_Å": {"Ru110": "H133 1.61, C129 1.83, C131 1.86, C127 2.04, O106 1.96", "H133": "Ru110 1.61"}, "bader_charges_e": {"Ru110": 1.07, "H133": -0.18}, "gap_eV": {"r²SCAN+rVV10": 2.87, "HSE06-D3(BJ)": 4.02}, "dipole_e_Å": 0.1}], "vibrations_at_its_top": {"method": "r²SCAN+rVV10, harmonic, with imaginary wavenumbers written as negative", "moving_atoms": "C6H13", "zero_point_energy_less_the_reactants_eV": 0.09, "wavenumbers_per_cm": [3137, 3127, 3111, 3102, 3072, 3064, 3038, 3028, 3006, 2995, 2992, 2033, 1918, 1678, 1503, 1494, 1481, 1476, 1469, 1467, 1448, 1403, 1391, 1383, 1288, 1248, 1184, 1164, 1130, 1078, 1037, 1020, 984, 963, 935, 914, 869, 792, 705, 627, 572, 505, 465, 416, 393, 340, 287, 174, 165, 144, 116, 102, 93, 80, 57, 44, -940]}, "positions_Å": {"the saddle": "O106 11.37 0.95 15.75; H107 13.47 2.33 15.22; Ru110 11.72 -0.02 17.53; C111 14.50 2.60 15.47; C112 14.82 2.36 16.92; C113 15.44 3.53 17.62; C114 14.57 1.18 17.53; C115 14.93 0.89 18.97; C116 13.95 0.05 16.79; H117 14.63 3.66 15.22; H118 15.16 2.03 14.82; H119 16.27 3.93 17.04; H120 14.71 4.34 17.70; H121 15.79 3.31 18.63; H122 14.14 1.17 19.66; H123 15.83 1.41 19.28; H124 15.11 -0.18 19.11; H125 14.53 -0.86 16.95; H126 13.87 0.25 15.72; C127 11.75 1.76 18.35; C129 12.18 -0.90 19.12; C131 9.83 -0.30 17.83; H133 11.87 -1.46 16.64; H134 12.81 -0.98 16.68", "the surface after the step": "O106 11.31 0.86 15.77; Ru110 12.05 -0.42 17.09; C127 12.91 1.15 18.09; C129 13.24 -1.71 17.71; C131 10.96 -1.00 18.42; H133 11.34 -1.60 16.24"}, "notes_on_the_results": {"doubts": ["The path's start lies 0.69 eV above the adsorbed complex. No path up to it was converged, so a higher saddle may lie there."]}}, {"sort": "scission of its H–H bond across the fragment's bond to the face", "equation": "Ru(CO)₃(dmbd·H)* + H₂ → RuH(CO)₃(dmbd·H)* + H*, with that H on an atom that held the fragment", "reacting_bonds": {"where_the_path's_search_began": "with its hydrogen going to an O atom bonded to one Ru and one Si", "bonds_to_form": ["H134–O106", "Ru110–H133"], "bonds_to_break": ["H133–H134"], "bonds_free_to_break_or_stay": ["Ru110–O106"]}, "outcome": "Two saddles were found on the path.", "values": [{"quantity": "barrier, from the bound molecule to the highest saddle", "eV": {"r²SCAN+rVV10": 1.21, "HSE06-D3(BJ)": 1.11, "optB88-vdW": 1.28, "rev-vdW-DF2": 1.24, "ωB97M-V": 1.32}, "agreement": "The slab's 5 methods with dispersion span 0.21 eV, or 17% of r²SCAN+rVV10's value."}, {"quantity": "energy of the highest saddle, from the reactants apart", "eV": {"r²SCAN+rVV10": 1.14, "HSE06-D3(BJ)": 1.03, "optB88-vdW": 1.17, "rev-vdW-DF2": 1.16, "ωB97M-V": 1.25}, "agreement": "The slab's 5 methods with dispersion agree on the sign, and span 0.22 eV, or 19% of r²SCAN+rVV10's value."}, {"quantity": "reaction energy with all the products on the surface, from the reactants apart", "eV": {"r²SCAN+rVV10": 0.38, "HSE06-D3(BJ)": 0.23, "optB88-vdW": 0.47, "rev-vdW-DF2": 0.48, "ωB97M-V": 0.35}, "agreement": "The slab's 5 methods with dispersion agree on the sign, and span 0.25 eV, or 66% of r²SCAN+rVV10's value."}], "notes": ["HSE06-D3(BJ)'s values are less sure, since the program warned of saddle 1 (dispersion reference change)."], "states": [{"state": "saddle 2", "is": "a saddle", "energy_eV": 1.14, "lengths_Å": {"H134–O106": 1.28, "Ru110–H133": 1.79, "H133–H134": 1.0, "Ru110–O106": 2.15}, "angles_deg": {"H133–H134–O106": 153, "Ru110–O106–H134": 60, "H134–H133–Ru110": 79, "O106–Ru110–H133": 68}, "imaginary_wavenumber_per_cm": 1089, "bonded_neighbours_Å": {"O106": "Si71 1.59, Ru110 2.15", "Ru110": "H133 1.79, H134 1.87, C129 1.86, C131 1.91, C127 1.98, C116 2.19, O106 2.15", "H133": "H134 1.00, Ru110 1.79", "H134": "H133 1.00, Ru110 1.87"}, "bader_charges_e": {"O106": -1.46, "Ru110": 1.04, "H133": -0.29, "H134": 0.43, "sum over the atoms from the gas": 0.14}, "gap_eV": {"r²SCAN+rVV10": 2.07, "HSE06-D3(BJ)": 2.93}, "dipole_e_Å": -0.06, "other_bonds_since_the_reactants": "Ru110–C112 and Ru110–C114 parted"}, {"state": "the path's end", "is": "a minimum", "energy_eV": 0.38, "lengths_Å": {"H134–O106": 0.97, "Ru110–H133": 1.64, "H133–H134": 2.55, "Ru110–O106": 2.24}, "bonded_neighbours_Å": {"O106": "H134 0.97, Si71 1.65, Ru110 2.24", "Ru110": "H133 1.64, C129 1.83, C127 1.94, C131 1.97, C116 2.19, O106 2.24", "H133": "Ru110 1.64", "H134": "O106 0.97"}, "bader_charges_e": {"O106": -1.43, "Ru110": 0.95, "H133": -0.23, "H134": 0.63, "sum over the atoms from the gas": 0.41}, "gap_eV": {"r²SCAN+rVV10": 2.63, "HSE06-D3(BJ)": 3.44}, "dipole_e_Å": -0.65, "other_bonds_since_the_reactants": "Ru110–C112 and Ru110–C114 parted"}]}, {"sort": "displacement of the fragment's CO", "equation": "Ru(CO)₃(dmbd·H)* + H₂ → Ru(CO)₂(dmbd·H)(H₂)* + CO", "reacting_bonds": {"where_the_path's_search_began": "at the grafted Ru", "bonds_to_form": ["Ru110–H134"], "bonds_to_break": ["Ru110–C131"], "pairs_that_the_search_drew_together": ["Ru110–H133"], "bonds_free_to_break_or_stay": ["H133–H134"]}, "outcome": "One saddle was found on the path.", "doubts": ["Some of these results are doubtful; see the notes after them."], "values": [{"quantity": "barrier, from the bound molecule to the highest saddle", "eV": {"r²SCAN+rVV10": 1.41, "HSE06-D3(BJ)": 1.33, "optB88-vdW": 1.3, "rev-vdW-DF2": 1.37, "ωB97M-V": 1.19}, "agreement": "The slab's 5 methods with dispersion span 0.22 eV, or 16% of r²SCAN+rVV10's value."}, {"quantity": "energy of the highest saddle, from the reactants apart", "eV": {"r²SCAN+rVV10": 1.34, "HSE06-D3(BJ)": 1.24, "optB88-vdW": 1.2, "rev-vdW-DF2": 1.29, "ωB97M-V": 1.11}, "agreement": "The slab's 5 methods with dispersion agree on the sign, and span 0.23 eV, or 17% of r²SCAN+rVV10's value."}, {"quantity": "reaction energy with all the products on the surface, from the reactants apart", "eV": {"r²SCAN+rVV10": 0.89, "HSE06-D3(BJ)": 0.77, "optB88-vdW": 0.89, "rev-vdW-DF2": 0.9, "ωB97M-V": 0.59}, "agreement": "The slab's 5 methods with dispersion agree on the sign, and span 0.31 eV, or 35% of r²SCAN+rVV10's value."}, {"quantity": "reaction energy with the by-product in the gas, from the reactants apart", "eV": {"r²SCAN+rVV10": 1.06, "HSE06-D3(BJ)": 0.95, "optB88-vdW": 1.12, "rev-vdW-DF2": 1.06, "ωB97M-V": 0.77}, "agreement": "The slab's 5 methods with dispersion agree on the sign, and span 0.35 eV, or 33% of r²SCAN+rVV10's value."}, {"quantity": "desorption energy of the by-product, which includes the surface's relaxation afterwards, with no barrier searched for", "eV": {"r²SCAN+rVV10": 0.17, "HSE06-D3(BJ)": 0.19, "optB88-vdW": 0.22, "rev-vdW-DF2": 0.16, "ωB97M-V": 0.18}, "agreement": "The slab's 5 methods with dispersion agree on the sign, and span 0.06 eV, or 35% of r²SCAN+rVV10's value."}], "notes": ["Where two minima follow each other on the path, the saddle between them wasn't located. They can differ in conformation or in bonding."], "states": [{"state": "the saddle", "is": "a saddle", "energy_eV": 1.34, "lengths_Å": {"Ru110–H134": 2.8, "Ru110–C131": 3.76, "Ru110–H133": 2.95, "H133–H134": 0.75}, "angles_deg": {"C131–Ru110–H134": 54, "H133–H134–Ru110": 95}, "imaginary_wavenumber_per_cm": 93, "bonded_neighbours_Å": {"Ru110": "C129 1.83, C127 1.88, C112 2.15, C114 2.27, C116 2.31, O106 2.03", "C131": "O132 1.13", "H133": "H134 0.75", "H134": "H133 0.75"}, "bader_charges_e": {"Ru110": 1.01, "C131": 1.21, "H133": -0.01, "H134": 0.02}, "gap_eV": {"r²SCAN+rVV10": 2.85, "HSE06-D3(BJ)": 3.85}, "dipole_e_Å": 0.06}, {"state": "the path's end", "is": "a minimum", "energy_eV": 0.89, "lengths_Å": {"Ru110–H134": 1.81, "Ru110–C131": 5.55, "Ru110–H133": 1.82, "H133–H134": 0.83}, "bonded_neighbours_Å": {"Ru110": "H134 1.81, H133 1.82, C129 1.85, C127 1.91, C112 2.23, C114 2.25, C116 2.25, O106 2.07", "C131": "O132 1.13", "H133": "H134 0.83, Ru110 1.82", "H134": "H133 0.83, Ru110 1.81"}, "bader_charges_e": {"Ru110": 1.01, "C131": 1.21, "H133": 0.01, "H134": 0.01}, "gap_eV": {"r²SCAN+rVV10": 4.19, "HSE06-D3(BJ)": 5.34}, "dipole_e_Å": 0.25}, {"state": "the surface after the step", "is": "a minimum", "lengths_Å": {"Ru110–H134": 1.81, "Ru110–H133": 1.82, "H133–H134": 0.83}, "bonded_neighbours_Å": {"Ru110": "H134 1.81, H133 1.82, C129 1.85, C127 1.91, C112 2.23, C116 2.25, C114 2.25, O106 2.07", "H133": "H134 0.83, Ru110 1.82", "H134": "H133 0.83, Ru110 1.81"}, "bader_charges_e": {"Ru110": 1.01, "H133": 0.01, "H134": 0.01}, "gap_eV": {"r²SCAN+rVV10": 4.16, "HSE06-D3(BJ)": 5.32}, "band_edges_from_the_vacuum_eV": {"r²SCAN+rVV10": {"highest_filled": -6.02, "lowest_empty": -1.85}, "HSE06-D3(BJ)": {"highest_filled": -6.66, "lowest_empty": -1.34}}, "dipole_e_Å": 0.24}], "notes_on_the_results": {"doubts": ["At the saddle none of the step's own bonds is clearly forming or breaking: each is either well beyond a bond's length or little changed by the unstable mode, in which H133 moves most. So it's either a very loose saddle or that of another motion on the way, such as a group's turning. Values that rest on it are this path's, and a better path may lie lower."]}}], "rates": {"about": "Rates are by transition-state theory, from each named method's energies on r²SCAN+rVV10's structures, with a value for each temperature. The spread is the range of the methods' logarithms. rev-vdW-DF2 and optB88-vdW are close kin, so their agreement shows little. Gases are ideal, with their translation, rigid rotation, symmetry number and spin. Calculated vibrations are r²SCAN+rVV10's harmonic ones, of the whole molecule and of the surface's light atoms that it engages. A small imaginary one counts as real, and any under 50 cm⁻¹ is raised to that. Estimated vibrations come from a rule of ours, which turns a gas's rigid motions into soft vibrations and is fitted to calculated ones, so their prefactors are only typical ones. On 919 calculated states, most of them outside that fit, it misses the free energy's thermal part by 12% on average (about 13-fold in a rate at 280 °C), and by far more with bulky ligands, so it's shifted to match a like calculated state where there is one. Where H₂ meets a precursor's fragment, the estimate for a top or an added product is instead the median of the like calculated ones, which misses those by 7% on average. Every site is taken to cover 0.2 nm², to match the calculated one, to ignore its neighbours and to trap each molecule that strikes it while it's empty. Desorption follows from that by detailed balance. “At once” marks a constant over kT/h, about 10¹³ s⁻¹, where this theory fails and no spread is given. A reaction's rate is how fast an unreacted site is converted for good, if that were its only reaction. A product can fall back until its by-product leaves, or until a further step uses it up, which is assumed to take a second. Only the time that a site spends unreacted is counted, so a rate can exceed that step's. The rate includes the wait for a molecule, so it can't exceed the collisions, and methods that all reach that limit may still differ on the barrier. Tunnelling, other conformers and a weakly bound molecule's free gliding are left out, so the spread isn't the whole error. These are single steps on an ideal face, and not rates of growth.", "celsius": [150, 250, 350, 450], "gas_pressure_Pa": 10, "log10_collisions_with_a_site_per_second": [5.3, 5.2, 5.2, 5.1], "the_whole_molecule": {"vibrations": "calculated", "entropy_of_adsorption_J_per_mol_K_at_250_C_and_1_bar": -68, "desorption": {"log10_prefactor_per_second_at_250_C": 12.6, "arrhenius_activation_energy_eV_at_250_C": {"optB88-vdW": 0.01}, "log10_rate_constant_per_second": {"r²SCAN+rVV10": [12.8, 12.8, 12.7, 12.7], "rev-vdW-DF2": [12.7, 12.7, 12.7, 12.6], "optB88-vdW": [12.4, 12.5, 12.5, 12.4], "HSE06-D3(BJ)": [12.7, 12.7, 12.6, 12.6], "ωB97M-V": [12.7, 12.7, 12.7, 12.6], "spread": [0.4, 0.3, 0.2, 0.3]}}, "log10_share_of_sites_taken_if_it_did_not_react": {"r²SCAN+rVV10": [-7.5, -7.6, -7.5, -7.5], "rev-vdW-DF2": [-7.4, -7.5, -7.5, -7.5], "optB88-vdW": [-7.1, -7.2, -7.3, -7.3], "HSE06-D3(BJ)": [-7.4, -7.5, -7.5, -7.5], "ωB97M-V": [-7.5, -7.5, -7.5, -7.5], "spread": [0.4, 0.4, 0.2, 0.2]}}, "reactions": [{"equation": "Ru(CO)₃(dmbd·H)* + H₂ → RuH(CO)₃* + dmbd·H₂", "vibrations": "calculated", "over_its_transition_state_from_the_bound_molecule": {"log10_prefactor_per_second_at_250_C": 11.5, "arrhenius_activation_energy_eV_at_250_C": {"r²SCAN+rVV10": 1.02, "rev-vdW-DF2": 1.03, "optB88-vdW": 1.06, "HSE06-D3(BJ)": 0.88, "ωB97M-V": 1.04}, "log10_rate_constant_per_second": {"r²SCAN+rVV10": [-0.7, 1.6, 3.2, 4.3], "rev-vdW-DF2": [-0.8, 1.5, 3.1, 4.2], "optB88-vdW": [-1.2, 1.3, 2.9, 4.0], "HSE06-D3(BJ)": [1.0, 3.0, 4.3, 5.3], "ωB97M-V": [-1.0, 1.4, 3.0, 4.2], "spread": [2.2, 1.7, 1.4, 1.3]}}, "log10_reverse_rate_constant_per_second": {"r²SCAN+rVV10": [2.8, 4.7, 5.9, 6.8], "rev-vdW-DF2": [3.4, 5.1, 6.3, 7.2], "optB88-vdW": [2.6, 4.5, 5.8, 6.7], "HSE06-D3(BJ)": [2.5, 4.4, 5.7, 6.7], "ωB97M-V": [1.4, 3.5, 5.0, 6.0], "spread": [2.0, 1.6, 1.3, 1.2]}, "desorption_of_its_by_product": {"log10_prefactor_per_second_at_250_C": 17.3, "arrhenius_activation_energy_eV_at_250_C": {"r²SCAN+rVV10": 0.71, "rev-vdW-DF2": 0.63, "optB88-vdW": 0.87, "HSE06-D3(BJ)": 0.66, "ωB97M-V": 0.78}, "log10_rate_constant_per_second": {"r²SCAN+rVV10": [8.8, 10.4, 11.5, 12.3], "rev-vdW-DF2": [9.8, 11.2, 12.2, 12.8], "optB88-vdW": [6.8, 8.9, 10.2, 11.1], "HSE06-D3(BJ)": [9.4, 10.9, 11.9, 12.6], "ωB97M-V": [7.9, 9.7, 10.9, 11.7], "spread": [3.0, 2.3, 2.0, 1.7]}}, "log10_chance_that_a_colliding_molecule_reacts_before_it_leaves": {"r²SCAN+rVV10": [-13.5, -11.2, -9.5, -8.4], "rev-vdW-DF2": [-13.5, -11.2, -9.5, -8.4], "optB88-vdW": [-13.6, -11.2, -9.6, -8.4], "HSE06-D3(BJ)": [-11.7, -9.7, -8.3, -7.3], "ωB97M-V": [-13.7, -11.3, -9.7, -8.5], "spread": [2.0, 1.6, 1.4, 1.2]}, "log10_rate_per_site_per_second_if_it_were_the_only_reaction": {"r²SCAN+rVV10": [-8.3, -5.9, -4.4, -3.2], "rev-vdW-DF2": [-8.3, -5.9, -4.4, -3.2], "optB88-vdW": [-8.3, -6.0, -4.4, -3.3], "HSE06-D3(BJ)": [-6.4, -4.5, -3.1, -2.1], "ωB97M-V": [-8.4, -6.1, -4.5, -3.3], "spread": [2.0, 1.6, 1.4, 1.2]}}, {"equation": "Ru(CO)₃(dmbd·H)* + H₂ → RuH(CO)₃(dmbd·H)* + H*, with that H on an atom that held the fragment", "note": "By r²SCAN+rVV10 at 150 °C its product mostly falls back, so its rate rests on the assumed further step, and would be higher if that is quicker.", "vibrations": "calculated and estimated", "over_its_transition_state_from_the_bound_molecule": {"log10_prefactor_per_second_at_250_C": 10.1, "log10_rate_constant_per_second": {"r²SCAN+rVV10": [-4.0, -1.3, 0.5, 1.8], "rev-vdW-DF2": [-4.4, -1.6, 0.3, 1.6], "optB88-vdW": [-4.8, -1.9, 0.0, 1.4], "HSE06-D3(BJ)": [-2.8, -0.3, 1.4, 2.6], "ωB97M-V": [-5.3, -2.4, -0.4, 1.1], "spread": [2.5, 2.1, 1.8, 1.5]}}, "log10_rate_per_site_per_second_if_it_were_the_only_reaction": {"r²SCAN+rVV10": [-16.9, -15.7, -14.9, -14.3], "rev-vdW-DF2": [-18.0, -16.6, -15.6, -14.9], "optB88-vdW": [-17.9, -16.5, -15.5, -14.8], "HSE06-D3(BJ)": [-15.0, -14.1, -13.6, -13.2], "ωB97M-V": [-16.5, -15.3, -14.6, -14.0], "spread": [3.0, 2.5, 2.0, 1.7]}}, {"equation": "Ru(CO)₃(dmbd·H)* + H₂ → Ru(CO)₂(dmbd·H)(H₂)* + CO", "vibrations": "calculated", "over_its_transition_state_from_the_bound_molecule": {"log10_prefactor_per_second_at_250_C": 14.8, "arrhenius_activation_energy_eV_at_250_C": {"r²SCAN+rVV10": 1.4, "rev-vdW-DF2": 1.36, "optB88-vdW": 1.29, "HSE06-D3(BJ)": 1.31, "ωB97M-V": 1.18}, "log10_rate_constant_per_second": {"r²SCAN+rVV10": [-1.9, 1.3, 3.5, 5.0], "rev-vdW-DF2": [-1.4, 1.7, 3.8, 5.3], "optB88-vdW": [-0.6, 2.3, 4.3, 5.8], "HSE06-D3(BJ)": [-0.9, 2.1, 4.1, 5.6], "ωB97M-V": [0.7, 3.4, 5.2, 6.6], "spread": [2.6, 2.1, 1.7, 1.6]}}, "log10_reverse_rate_constant_per_second": {"r²SCAN+rVV10": [10.1, 11.0, 11.7, 12.2], "rev-vdW-DF2": [10.7, 11.6, 12.2, 12.6], "optB88-vdW": [11.8, 12.4, 12.9, "at once"], "HSE06-D3(BJ)": [9.7, 10.8, 11.5, 12.0], "ωB97M-V": [9.2, 10.4, 11.2, 11.7], "spread": [2.6, 2.0, 1.7, null]}, "desorption_of_its_by_product": {"log10_prefactor_per_second_at_250_C": 13.7, "arrhenius_activation_energy_eV_at_250_C": {"r²SCAN+rVV10": 0.08, "optB88-vdW": 0.13, "HSE06-D3(BJ)": 0.1, "ωB97M-V": 0.09}, "log10_rate_constant_per_second": {"r²SCAN+rVV10": [12.8, 13.0, 13.1, 13.1], "rev-vdW-DF2": [12.8, "at once", "at once", "at once"], "optB88-vdW": [12.1, 12.5, 12.7, 12.8], "HSE06-D3(BJ)": [12.6, 12.8, 12.9, 13.0], "ωB97M-V": [12.6, 12.9, 13.0, 13.1], "spread": [0.7, null, null, null]}}, "log10_chance_that_a_colliding_molecule_reacts_before_it_leaves": {"r²SCAN+rVV10": [-14.7, -11.5, -9.3, -7.7], "rev-vdW-DF2": [-14.1, -11.0, -8.9, -7.4], "optB88-vdW": [-13.2, -10.4, -8.6, -7.3], "HSE06-D3(BJ)": [-13.6, -10.6, -8.5, -7.0], "ωB97M-V": [-12.0, -9.3, -7.4, -6.1], "spread": [2.7, 2.2, 1.9, 1.6]}, "log10_rate_per_site_per_second_if_it_were_the_only_reaction": {"r²SCAN+rVV10": [-9.4, -6.3, -4.1, -2.6], "rev-vdW-DF2": [-8.9, -5.8, -3.8, -2.3], "optB88-vdW": [-7.9, -5.2, -3.4, -2.1], "HSE06-D3(BJ)": [-8.3, -5.4, -3.4, -1.9], "ωB97M-V": [-6.7, -4.1, -2.3, -0.9], "spread": [2.7, 2.2, 1.8, 1.7]}}]}, "notes_on_the_results": {"doubts": ["The fragment is taken as given. By r²SCAN+rVV10 at 250 °C and 10 Pa it forms at 10^-7.8 s⁻¹ for each site, and falls back at 10^1.6 s⁻¹."]}, "run_times": ["r²SCAN+rVV10 relaxation, with the learned potential PET-MAD choosing the steps, 15 runs (116 to 134 atoms): 76 to 432 s each on 16 vCPUs (AMD EPYC, Intel Xeon).", "r²SCAN+rVV10 single point, with a search for lower electronic states, 27 runs (116 to 134 atoms): 88 to 488 s each on 16 vCPUs (AMD EPYC, Intel Xeon).", "r²SCAN+rVV10 relaxation of a molecule in the DFT code, with the learned potential PET-MAD choosing the steps, 3 runs (2 to 18 atoms): 13 to 110 s each on 8 vCPUs (AMD EPYC, Intel Xeon).", "r²SCAN+rVV10 single point of a molecule in the DFT code, with a search for lower electronic states, 3 runs (2 to 18 atoms): 18 to 168 s each on 8 vCPUs (AMD EPYC, Intel Xeon).", "search for the step's paths with the learned potential PET-MAD and D3(BJ), 3 runs (134 atoms): 4,725 to 5,889 s each on 16 vCPUs (AMD EPYC).", "first guesses at the step's saddles with the learned potential PET-MAD and D3(BJ), 3 runs (134 atoms): 413 to 634 s each on 16 vCPUs (AMD EPYC).", "searches for saddles and their ends with a learned potential, and not DFT, 9 runs (134 atoms): 8 to 370 s each on one shared H100.", "turning groups about their bonds, with no energies, 3 runs: 2 to 3 s each on 4 vCPUs (AMD EPYC, Intel Xeon).", "checks of the proposed structures with the learned potential PET-MAD and D3(BJ), 3 runs (134 atoms): 253 to 512 s each on 8 vCPUs (AMD EPYC).", "r²SCAN+rVV10 search for saddles and their ends in the DFT code, with the learned potential PET-MAD choosing the steps, 3 runs (134 atoms): 631 to 2,750 s each on 32 vCPUs (AMD EPYC, Intel Xeon).", "r²SCAN+rVV10 search for saddles and their ends in the DFT code, with the learned potential PET-MAD choosing the steps, 2 runs (134 atoms): 288 to 691 s each on one H100.", "anneals by molecular dynamics, and relaxations with a learned potential, and not DFT, 3 runs (116 to 134 atoms): 25 to 59 s each on one shared H100.", "rev-vdW-DF2 single point of a molecule in the DFT code, with a search for lower electronic states, 3 runs (2 to 18 atoms): 9 to 178 s each on 8 vCPUs (AMD EPYC, Intel Xeon).", "optB88-vdW single point of a molecule in the DFT code, with a search for lower electronic states, 3 runs (2 to 18 atoms): 10 to 183 s each on 8 vCPUs (AMD EPYC, Intel Xeon).", "HSE06-D3(BJ) single point of a molecule in the DFT code, with a search for lower electronic states, 3 runs (2 to 18 atoms): 9 to 190 s each on 8 vCPUs (AMD EPYC, Intel Xeon).", "ωB97M-V single point of a molecule in the DFT code, with a search for lower electronic states, 3 runs (2 to 18 atoms): 25 to 345 s each on 8 vCPUs (AMD EPYC, Intel Xeon).", "rev-vdW-DF2 single point, with a search for lower electronic states, 2 runs (116 to 132 atoms): 56 to 80 s each on 16 vCPUs (AMD EPYC, Intel Xeon).", "optB88-vdW single point, with a search for lower electronic states, 2 runs (116 to 132 atoms): 42 to 50 s each on 16 vCPUs (AMD EPYC).", "HSE06-D3(BJ) single point, with a search for lower electronic states, 2 runs (116 to 132 atoms): 180 to 203 s each on 16 vCPUs (AMD EPYC).", "ωB97M-V single point, with a search for lower electronic states, 2 runs (116 to 132 atoms): 1,004 to 2,448 s each on 16 vCPUs (Intel Xeon).", "rev-vdW-DF2 single points on 4 structures in the DFT code, with a search for lower electronic states, 3 runs (134 atoms): 367 to 900 s each on 16 vCPUs (Intel Xeon).", "optB88-vdW single points on 4 structures in the DFT code, with a search for lower electronic states, 3 runs (134 atoms): 224 to 308 s each on 16 vCPUs (AMD EPYC, Intel Xeon).", "HSE06-D3(BJ) single points on 4 structures in the DFT code, with a search for lower electronic states, 3 runs (134 atoms): 755 to 998 s each on 16 vCPUs (AMD EPYC).", "ωB97M-V single points on 4 structures in the DFT code, with a search for lower electronic states, 3 runs (134 atoms): 2,807 to 6,186 s each on 16 vCPUs (AMD EPYC, Intel Xeon).", "r²SCAN+rVV10 search for saddles and their ends in the DFT code, with the learned potential PET-MAD choosing the steps, 2 runs (134 atoms): 3,521 to 4,726 s each on 16 vCPUs (Intel Xeon).", "r²SCAN+rVV10 force constants by finite differences in the DFT code, 15 runs (116 to 134 atoms): 100 to 787 s each on 16 vCPUs (AMD EPYC, Intel Xeon).", "r²SCAN+rVV10 force constants by finite differences in the DFT code, 3 runs (2 to 18 atoms): 25 to 1,357 s each on 8 vCPUs (AMD EPYC, Intel Xeon)."]}